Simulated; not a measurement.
{"formula": "KBr2Cl6", "space_group": "C2/c", "property": "band gap", "method": {"name": "HSE06, without phonons or spin–orbit coupling", "program": "dft", "known_error": "In our tests HSE06 and r²SCAN disagreed on which magnets are half-metals, as on Co₂MnSi and Co₂FeSi, and we have no test of one spin's gap against measurement."}, "notes": ["HSE06 exaggerates a metal's splitting of the spins, and can make a half-metal of one that really has no such gap, or no moments.", "The calculation keeps the crystal's symmetry, so it could miss a gap that needs orbitals or charges to order, or atoms to pair.", "The remaining notes are on the crystal's structure and ground state.", "Without a U, r²SCAN+rVV10 can turn an insulating oxide or halide with moments into a metal.", "r²SCAN+rVV10 can give a metal moments that are too large, or that the real one lacks, and can choose the wrong order."], "caution": "The crystal's structure or ground state is in some doubt; see the notes after the results.", "values": {"band_gap_eV": 0.0, "gap_of_one_spin_eV": 3.15, "sizes_of_the_largest_moments_within_atomic_spheres_μB": {"Cl": 0.2, "Br": 0.12}}, "structure": {"cell": {"a": 11.767, "b": 12.938, "c": 10.434, "beta": 139.53}, "sites": [["K", "4e", 0, 0.0606, 0.25], ["Br", "8f", 0.1162, 0.2887, 0.0138], ["Cl", "8f", 0.1018, 0.1075, 0.0342], ["Cl", "8f", 0.1277, 0.4675, -0.0048], ["Cl", "8f", 0.2241, 0.2702, 0.3837]], "relaxed_in": "r²SCAN+rVV10", "starting_structure": "a calculated one from the Alexandria database"}, "ground_state": {"method": "r²SCAN+rVV10", "program": "dft", "energy_above_hull_meV_per_atom": 81, "band_gap_eV": 0.0, "magnetic_order": "ferromagnetic", "kind_of_order_is_decided_in_this_method": false}, "notes_on_the_results": {"notes": ["The bands touch, cross or nearly do, so any gap is under 0.05 eV.", "The band edges aren't followed once the gap has closed, so how far the bands overlap or have crossed is unknown.", "It is a half-metal in HSE06: the majority spin has a gap of 3.15 eV, with the Fermi level about 0.4 eV above the gap's lower edge.", "In r²SCAN+rVV10 it is a half-metal too.", "The remaining notes are on the crystal's structure and ground state.", "The crystal's relaxation moved far from the starting structure.", "Started from a learned potential's guess instead, DFT relaxes the crystal into another form, with space group C2/c and 27.88 Å³ per atom, which is 6 meV per atom lower, and which the energy above the hull doesn't count.", "The magnetic order is undecided, since the lowest states are too close to rank with confidence."]}, "run_times": {"this_property": ["HSE06 single point with band energies (18 atoms, 36 k-points, bands at 11 k-points, spin-polarised): 87 s on 32 vCPUs (Intel Xeon)."]}}